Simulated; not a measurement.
{"step": "AlClI* → AlCl* + I*", "face": "θ-CuAl₂(001)", "about": "Part of a network of reactions for the thermal atomic layer deposition of CuAl2 on itself. The slab was cut from the crystal at rev-vdW-DF2's lattice (a = 6.044, c = 4.870 Å), and is 7.1 Å thick, with its lowest 55% of atoms held and Al outermost. In rev-vdW-DF2 it had the lowest surface energy of 29 endings of 9 low-index faces that aren't polar, each in its smallest cell, at chemical potentials midway between those of the film's equilibria with its two neighbouring solids. In rev-vdW-DF2's tests of this slab with Cl, CO and an adatom, a finer k-mesh than the energies' moved an energy of adsorption by up to 0.07 eV (5.8%), a wider cell (where the site was the same) by 0.02 eV (1.8%), and more held layers by 0.10 eV (8.0%), where the percentages are of those energies' mean size. The film is taken to be this form of the crystal, though it may grow in another, or be amorphous.", "method": "Plane-wave PAW DFT in our DFT code. rev-vdW-DF2 made the structures and vibrations, from starts that learned potentials proposed, and r²SCAN+rVV10, optB88-vdW and RPBE are single points on those structures. optB88-vdW is close kin to rev-vdW-DF2, so their agreement shows little, and RPBE has no dispersion, so it binds large fragments too weakly. A star marks what is adsorbed. Each fragment is alone in its cell on a clean face, where a film that grows is crowded and rough. Energies are electronic, with no zero-point energy unless they say so. The slab is Al64Cu24, with its lowest 48 atoms held, in a cell of 1.46 nm² by 25 Å, with a dipole correction. Its k-mesh is 3×3 for structures and 3×3 for energies, which are extrapolated from a Gaussian smearing of 0.2 eV. Each energy had a search for lower electronic states. rev-vdW-DF2's also tested for a magnet, and the other methods have spin only where it found one. Wavenumbers are with the slab held still, so by the reduced mass the stretch of a bond to one of its atoms is too low, by up to about half where that atom is much the lighter. Reactants and products are each at their lowest found, and apart, from runs that aren't among those timed here. Atoms count as bonded within 1.22 times the sum of their covalent radii plus 0.1 Å, and hollows of different stacking aren't told apart.", "search": "The learned potential PET-MAD began 18 scans and 40 guesses with the bonds half made, and refined the lowest, which it also tried at 24 other places. Another learned potential climbed from 32 copies of the lowest tops. DFT tried 4 of the lowest paths, and a lower one may exist. Moves between sites and conformers are taken to be faster than the step. One calculator jumped between all these structures, which is the likely cause of any warning on its trajectory's energy.", "known_errors": ["Against 15 barriers of small molecules on Ru, Rh, Ir and NiAl, derived from measurements (three are those of functionals that match molecular beams, one of them RPBE), the mean absolute error was 0.41 eV (46% of the mean size) in rev-vdW-DF2, 0.50 (55%) in r²SCAN+rVV10, 0.35 (39%) in optB88-vdW and 0.16 (18%) in RPBE. On average rev-vdW-DF2 put the 7 from the gas 0.56 eV (77%) too low, the 5 splittings on the surface 0.29 eV (31%) too low and the 3 recombinations 0.28 eV (22%) too high. In rev-vdW-DF2, 29 differences between them of over 0.2 eV (0.87 on average) were 58% off, and 86% had the right sign. So rev-vdW-DF2 missed our pass mark (0.2 eV and 25%, with differences under 50% off and 85% right in sign). RPBE met it. Trends between faces are barely tested. No measured case had a halogen, a precursor or a large ligand, or was on Mo or a silicide.", "In all 26 whole reactions that were checked against tabulated enthalpies (of metal halides, carbonyls and RuO₄), all four methods put the way from the gaseous precursor to the film too far uphill, by a mean 1.6 to 1.9 eV a molecule (47% to 57% of the mean size). Their spread doesn't show this error, and how it's shared among the steps is unknown.", "A random 162 steps were searched again on PET-MAD alone, about three times as hard and from another seed. In rev-vdW-DF2 its top was over 0.1 eV lower (about 14% of a typical barrier) in 24, and that much higher in 11. Only 10 of the lower ones were converged saddles that lead to the products, and those were at most 0.5 eV lower.", "As a test of the program alone, VASP made r²SCAN+rVV10 single points on the same structures for 1099 steps of smaller fragments without spin. Its barriers differed from our DFT code's by a mean 0.004 eV (0.6% of their mean size), and by at most 0.03."], "outcome": "The top is a saddle that was converged on DFT's forces, with a negative curvature along its mode. DFT relaxations from its two sides gave the structures before and after it. Those could stop at 0.05 eV/Å, so either may be a shelf and no true minimum.", "top_above_the_reactants_eV": {"rev-vdW-DF2": 0.32, "r²SCAN+rVV10": 0.49, "optB88-vdW": 0.32, "RPBE": 0.25, "range": "0.24 eV, 70% of their mean size (0.17 eV without RPBE)"}, "reaction_energy_eV": {"rev-vdW-DF2": 0.16, "r²SCAN+rVV10": 0.13, "optB88-vdW": 0.29, "RPBE": 0.3, "range": "0.17 eV, 77% of their mean size (0.16 eV without RPBE)", "signs": "agree"}, "rates": {"about": "By transition-state theory, at kT/h over the highest in free energy of the top and the two sides, with no tunnelling, diffusion or count of equivalent paths. Where two fragments meet, a constant is per site, and is to be multiplied by both coverages. The adsorbate's atoms vibrate harmonically on a rigid slab, with imaginary modes and those under 50 cm⁻¹ raised to that, which understates the entropy of what is loosely bound.", "°C": [200, 300, 400], "forward": {"rev-vdW-DF2_zero_point_change_to_the_top_eV": -0.01, "rev-vdW-DF2_prefactor_over_the_top_at_300_°C_per_s": "2.2e+12", "log10_rate_constant_per_s": {"rev-vdW-DF2": [9.0, 9.6, 10.0], "r²SCAN+rVV10": [7.2, 8.1, 8.8], "optB88-vdW": [9.0, 9.6, 10.0], "RPBE": [9.7, 10.2, 10.5], "range": [2.5, 2.1, 1.7], "range_without_RPBE": [1.8, 1.5, 1.2]}}, "backward": {"rev-vdW-DF2_zero_point_change_to_the_top_eV": 0.01, "rev-vdW-DF2_prefactor_over_the_top_at_300_°C_per_s": "2.7e+12", "log10_rate_constant_per_s": {"rev-vdW-DF2": [10.6, 10.9, 11.1], "r²SCAN+rVV10": [8.6, 9.3, 9.7], "optB88-vdW": [12.0, 12.1, 12.1], "RPBE": [12.8, 12.8, 12.7], "range": [4.2, 3.5, 3.0], "range_without_RPBE": [3.4, 2.8, 2.4]}}}, "in_rev-vdW-DF2": {"apart": {"AlClI*": "Al to 2 Al; I to 1 Al", "AlCl*": "Al to 4 Al and 1 Cu; Cl to 1 Al", "I*": "I to 2 Al"}, "along_the_path": {"before": {"eV_against_the_top_on_the_structures_mesh": -0.12, "parting_Al1–I3_Å": 2.79, "bonded": "Al to 2 Al; I to 1 Al"}, "top": {"eV_against_the_top_on_the_structures_mesh": 0.0, "parting_Al1–I3_Å": 4.01, "bonded": "Al to 3 Al; I to 1 Al"}, "after": {"eV_against_the_top_on_the_structures_mesh": 0.0, "parting_Al1–I3_Å": 4.19, "bonded": "Al to 3 Al; I to 1 Al"}}, "at_the_top": {"bonds_to_the_slab_Å": {"Al1–Al(s)": [2.61, 2.61, 2.69], "I3–Al(s)": [2.61]}, "own_bonds_Å": {"Al1–Cl2": 2.13}, "bader_charge_e": -0.6, "bader_charges_e": {"Al1": 0.92, "Cl2": -0.81, "I3": -0.7}, "work_function_eV": {"clean": 4.06, "with_it": 4.92}, "largest_move_of_a_slab_atom_Å": 0.58, "wavenumbers_cm-1": "17 30 41 45 117 133 153 179 510", "structure_Å": "Al1 0.00 0.00 2.07; Cl2 0.12 0.53 4.12; I3 -0.69 -3.86 2.90; Al(s) 1.87 -0.51 0.32; Al(s) -1.48 -1.24 0.32; Al(s) -0.43 1.82 0.14; Al(s) -0.46 -4.24 0.33"}}, "notes": ["In RPBE the top lies below the reactants or the products, so the barrier is only the rise to the higher of those."], "doubts": ["Some of these results are doubtful; see the notes after them."], "notes_on_the_results": {"doubts": ["On a rigid slab the saddle has no imaginary mode, so its lowest one is left out of the rates."]}, "run_times": ["a search for a fragment's poses with the learned potential PET-MAD (91 atoms): 579 s on 16 vCPUs (AMD EPYC).", "a search for a step's saddles with the learned potential PET-MAD (91 atoms): 683 s on 16 vCPUs (AMD EPYC).", "rev-vdW-DF2 search for a saddle and its ends in our DFT code, with the learned potential PET-MAD choosing the steps, 2 runs (91 atoms): 512 to 1,560 s each on 16 vCPUs (AMD EPYC).", "rev-vdW-DF2 relaxation of a slab in our DFT code (88 atoms): 45 s on 16 vCPUs (AMD EPYC).", "rev-vdW-DF2 single point on a slab in our DFT code, with a search for lower electronic states, 3 runs (88 to 91 atoms): 29 to 321 s each on 16 vCPUs (AMD EPYC).", "r²SCAN+rVV10 single point on a slab in our DFT code, with a search for lower electronic states, 2 runs (88 to 91 atoms): 112 to 179 s each on 16 vCPUs (AMD EPYC).", "optB88-vdW single point on a slab in our DFT code, with a search for lower electronic states, 2 runs (88 to 91 atoms): 32 to 51 s each on 16 vCPUs (AMD EPYC).", "RPBE single point on a slab in our DFT code, with a search for lower electronic states, 2 runs (88 to 91 atoms): 34 to 39 s each on 16 vCPUs (AMD EPYC).", "searches for saddles and their ends with a learned potential, and not DFT (91 atoms): 8 s on one shared H100.", "rev-vdW-DF2 force constants of an adsorbate by finite differences in our DFT code (91 atoms): 467 s on 16 vCPUs (AMD EPYC)."]}